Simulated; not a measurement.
{"formula": "LiSrPuO5", "space_group": "C2/c", "property": "magnetic ground state among collinear orders", "method": {"name": "r²SCAN", "program": "dft", "known_error": "On compounds of Ce, Yb and the actinides in our tests, it told rightly whether a magnet has a net moment or is an antiferromagnet in 29 of 41, and gave moments to 30 of 43 that have no magnetic order."}, "notes": ["The moments are spins alone, and a site's is that within a sphere whose radius is about 0.4 of its atom's shortest bond.", "A label such as O2 counts that element's sites, in the structure's order.", "The values with spin–orbit coupling rest on a further run, with no atom moved and the spins started along c. All the others leave it out. A small change in an actinide's spin doesn't show that the coupling matters little.", "A partly filled 5f shell has several states in r²SCAN, and a calculation can end in one that is up to 0.1 eV per atom above the lowest, with another gap and another ranking of the magnetic orders.", "The moments on plutonium are the spins alone, without the orbital moment, which opposes the spin and is usually as large or larger. The real moments on plutonium, and their order, may be quite different, or they may vanish.", "r²SCAN puts the filled 5f levels of plutonium too high and the empty ones too low, so the real gap may be much wider than r²SCAN's, as it was by 1.5 to 2 eV in our tests of three dioxides.", "With spin–orbit coupling a gap in r²SCAN is usually too narrow, so it needn't be nearer the real one than the gap without."], "caution": "Some of these results are doubtful; see the notes after them.", "values": {"magnetic_order": "antiferromagnetic", "kind_of_order_is_decided_in_this_method": true, "net_moment_μB_per_formula_unit": 0.0, "site_moments_μB": {"Pu": [1.07, -1.07], "O2": [0.05, -0.05], "O3": [0.06, -0.06]}, "with_spin_orbit": {"sizes_of_spin_moments_μB": {"Pu": 0.99}}, "without_it_on_the_same_k_points": {"sizes_of_spin_moments_μB": {"Pu": 1.07}}, "list_of_orders": [{"order": "the ground state's order (spins opposed in all of the Pu–Pu pairs at 4.02 Å and none at 5.86 Å)", "energy_meV_per_magnetic_atom": -5.6}, {"order": "spins opposed in all of the Pu–Pu pairs at 4.02 Å and all at 5.86 Å", "energy_meV_per_magnetic_atom": -5.5}, {"order": "spins opposed in all of the Pu–Pu pairs at 4.02 Å and half at 5.86 Å", "energy_meV_per_magnetic_atom": -5.3}, {"order": "spins opposed in half of the Pu–Pu pairs at 4.02 Å and all at 5.86 Å", "energy_meV_per_magnetic_atom": -2.7}, {"order": "parallel spins", "energy_meV_per_magnetic_atom": 0}]}, "structure": {"cell": {"a": 7.013, "b": 9.39, "c": 8.01, "beta": 115.75}, "sites": [["Li", "4e", 0, 0.0549, 0.25], ["Sr", "4e", 0, 0.4225, 0.25], ["Pu", "4c", 0.25, 0.25, 0], ["O", "4e", 0, 0.6818, 0.25], ["O", "8f", 0.0529, 0.1993, 0.0943], ["O", "8f", 0.2463, 0.4457, 0.0864]], "relaxed_in": "r²SCAN", "starting_structure": "a calculated one from the Alexandria database"}, "ground_state": {"method": "r²SCAN", "program": "dft", "energy_above_hull_meV_per_atom": 22}, "notes_on_the_results": {"notes": ["By their coarse meshes of k-points, the list's energies can be several meV off.", "Spins are opposed in all of the Pu–Pu pairs at 4.02 Å. The spins form alternating (001) layers, 3.6 Å apart. The pairs that O bridges at over 140° are Pu–O–Pu at 4.02 Å (145°), all opposed.", "This is the lowest state found from nine collinear starts. The list's distances and energies, per Pu, are from rougher runs with fewer k-points, on the structure relaxed from parallel spins. With the full k-points, and relaxed only where that promised a gain, this state lies 5.6 meV per Pu below parallel spins. Relaxing this order promised next to no gain, so its structure is the one to which the parallel start relaxed. The list leaves out further states, from −2.7 up."]}}